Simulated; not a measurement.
{"formula": "SmIrSb", "space_group": "Pnma", "property": "surface energy and work function", "of": {"face": "(0 0 1)", "termination": "IrSb, with Sm at 0.83 Å beneath it as cut"}, "method": {"name": "r²SCAN on a slab", "program": "our DFT code", "known_error": "In our r²SCAN tests, work functions were 0.2 eV too low on average and up to 0.7 (37 faces of 16 crystals), and five elements' mean surface energies within 21% of measurement; compounds' are untested."}, "notes": ["The surface stress is rough: in our test on one face of a metal, it went from 0.8 to 1.9 N/m with the mesh and the thickness.", "The slab is bare and stoichiometric. A learned potential (PET-OMat) chose its cut and starting positions, from which r²SCAN relaxed it. A reconstruction may have been missed, and no other thickness was tried.", "The values leave out spin–orbit coupling.", "The remaining notes are on the crystal's structure and ground state.", "Sm is calculated as trivalent, with its 4f electrons held in the core, so their moment and levels are left out. Its PAW file is pslibrary's, regenerated with an added f projector that was set by agreement with VASP.", "The ground state's values with spin–orbit coupling are our DFT code's without it, plus the changes that VASP finds in r²SCAN, since our DFT code can't add it with our PAW files that hold 4f electrons in the core."], "structure": {"cell": {"a": 7.311, "b": 4.547, "c": 7.912}, "sites": [["Sm", "4c", 0.0139, 0.25, 0.193], ["Ir", "4c", 0.2958, 0.25, 0.9112], ["Sb", "4c", 0.1773, 0.25, 0.588]], "relaxed_in": "r²SCAN", "starting_structure": "a calculated one from the Materials Project", "slab": {"atoms": 24, "thickness_A": 15.8, "surface_cell": {"a": 4.55, "b": 7.31, "gamma": 90.0}}}, "values": {"surface_energy_J_per_m2": 1.34, "work_function_eV": 4.32, "tensile_surface_stress_averaged_over_directions_N_per_m": 1.8, "outer_atoms_move_out_from_slab_middle_A": {"Ir": -0.4, "Sb": 0.09}}, "ground_state": {"method": "r²SCAN", "program": "our DFT code", "energy_above_hull_meV_per_atom": 0, "magnetic_order_without_4f_moments": "none"}, "notes_on_the_results": {"notes": ["The cut breaks 12.0 Ir–Sb (2.68 Å), 12.0 Sm–Ir (3.04 to 3.51 Å), 12.0 Sm–Sb (3.32 to 3.35 Å) and 6.0 Sm–Sm (3.81 Å) bonds per nm², for the two new faces together.", "Another cut of this face gives 1.41 J/m²."]}, "run_times": {"this_property": ["The learned potential PET-OMat, first guess at the structure, which DFT may not use (12 atoms): 8 s on 4 vCPUs (Intel Xeon).", "The learned potential PET-OMat, screening and relaxations of candidate slabs, 3 runs (at most 112 atoms): from 34 s (1 face) to 4.2 min (13 faces) on 16 vCPUs, summing to 5.5 min.", "Our DFT code, r²SCAN relaxation in a fixed cell, 4 runs (24 atoms, cell with vacuum): from 35 s to 44 s (both of those: 40 k-points, 6 steps) on 16 vCPUs, summing to 2.7 min.", "Our DFT code, r²SCAN single point, 7 runs: from 19 s (12 atoms, 756 k-points) to 41 s (24 atoms, 96 k-points, cell with vacuum) on 16 vCPUs, summing to 3.5 min.", "Together these used 3.1 vCPU-hours.", "These runs were for 4 cuts of its faces together."]}}